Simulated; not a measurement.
{"formula": "NbVW2", "space_group": "F-43m", "property": "plasma frequency and Fermi velocity", "method": {"name": "r²SCAN", "program": "The DFT code and BoltzTraP2 26.3.1", "known_error": "In our tests on 28 metals, its plasma frequencies missed the measured ones by 13% in the median and were mostly too high, most of all in the magnets Fe and FeSn, at 1.7 and 2.6 times the measured."}, "notes": ["BoltzTraP2 interpolated the bands from 120 irreducible k-points. The sums over the Fermi surface are at 300 K, without spin–orbit coupling. The plasma frequency is Drude's, unscreened. All electrons are taken to have one mean free path λ, which isn't calculated. Correlations that make electrons heavier are left out."], "structure": {"cell": {"a": 6.308}, "sites": [["Nb", "4a", 0, 0, 0], ["V", "4c", 0.25, 0.25, 0.25], ["W", "4b", 0.5, 0.5, 0.5], ["W", "4d", 0.75, 0.75, 0.75]], "relaxed_in": "r²SCAN", "starting_structure": "a calculated one from the Open Quantum Materials Database"}, "values": {"plasma_frequency_eV": 7.49, "rms_fermi_velocity_1e5_m_per_s": 6.25, "resistivity_times_mean_free_path_1e-16_ohm_m2": 6.35}, "ground_state": {"method": "r²SCAN", "program": "dft", "energy_above_hull_meV_per_atom": 30, "magnetic_order": "none"}, "notes_on_the_results": {"notes": ["On their own k-mesh, these sums have 0.86 states per eV and atom at the Fermi level."]}, "run_times": {"this_property": ["r²SCAN single point with band energies, 3 runs (4 atoms, 9×9×9 k-mesh): from 4 s (bands at 56 k-points) to 17 s (bands at 320 k-points) on 4 vCPUs (AMD EPYC), summing to 26 s.", "BoltzTraP2, band interpolation and Boltzmann transport, 2 runs (4 atoms, 5 bands): 11 s (120 irreducible k-points) and 12 s (56 irreducible k-points) on 4 vCPUs (AMD EPYC).", "Together these used 3.3 vCPU-minutes."]}}